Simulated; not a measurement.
{"formula": "Sc2V4Fe3C3", "space_group": "C2/c", "property": "orbital make-up of the electronic states", "method": {"name": "r²SCAN, with Löwdin's projections of the states", "program": "our DFT code", "known_error": "In our tests on 61 crystals, our DFT code and VASP agreed within 0.05 eV on a centre and 1 point on a share nine times in ten, but another choice of orbitals often changes a share by 10 to 60% of itself, and typically moves a centre by 0.1 eV, or by 0.3 for an early metal's d and 0.7 for a metal's p."}, "notes": ["Our DFT code projects the states on free atoms' orbitals, made orthogonal by Löwdin's method, and our own script averages over energy, so counts and shares are approximate.", "A shell's centre is the mean energy of the middle 80% of its filled states, over all its element's atoms, and its marks are the means around their 10% and 90% points. Its count includes its share of the bonds, so a formally empty shell has one too.", "Energies are from the Fermi level, and states are counted down to −12 eV, or −17 for Sc 3d, V 3d and C 2p. A shell may have gaps between its marks, so its centre is a mean and needn't be a level. Weight in a distant band can pull a mark far out, and the centre too.", "Densities of states are of both spins, and are converged to about 5%, except beside narrow peaks and in dips. Those at the Fermi level are averaged over about 0.1 eV, so beside a steep edge they take in its tail.", "The rest of the states lies in shells that aren't named, such as most elements' outer s, or in no orbital, as between the atoms. Most metals' empty p shells aren't projected on, so their neighbours' counts and shares take in part of that weight.", "The d shell of Sc is wide enough to take in part of the neighbours' states, so its weight in the filled states and at the Fermi level can be too high.", "The remaining notes are on the crystal's structure and ground state.", "r²SCAN puts the magnetic metals Cr, Fe and Co too low in energy beside many of their compounds, so one that has been made can seem unstable, most of all where that element is among its competing phases.", "r²SCAN can give a metal moments that are too large, or that the real one lacks, and can choose the wrong order."], "caution": "The crystal's structure or ground state is in some doubt; see the notes after the results.", "values": {"filled_shells": {"Sc 3d": {"electrons_per_atom": 1.9, "centre_eV": -2.27, "lower_mark_eV": -6.6, "upper_mark_eV": -0.4}, "V 3d": {"electrons_per_atom": 3.9, "centre_eV": -2.48, "lower_mark_eV": -5.9, "upper_mark_eV": -0.5}, "Fe 3d": {"electrons_per_atom": 6.7, "centre_eV": -2.5, "lower_mark_eV": -3.9, "upper_mark_eV": -0.8}, "C 2p": {"electrons_per_atom": 3.3, "centre_eV": -3.88, "lower_mark_eV": -5.4, "upper_mark_eV": -2.2}}, "states_at_the_fermi_level_per_eV_per_atom": 0.54, "mean_states_per_eV_per_atom_in_ranges_from_the_fermi_level": {"−1.5 to 0 eV": 0.82, "−0.3 to 0 eV": 0.63, "0 to 0.3 eV": 0.49, "0 to 1.5 eV": 0.75}, "shares_at_the_fermi_level_percent": {"V 3d": 47, "Fe 3d": 24, "Sc 3d": 12, "C 2p": 4, "the rest": 14}, "states_at_the_fermi_level_per_eV_per_atom_of_its_element": {"Sc 3d": 0.4, "V 3d": 0.75, "Fe 3d": 0.51, "C 2p": 0.077}}, "structure": {"cell": {"a": 8.9, "b": 5.143, "c": 13.18, "beta": 103.28}, "sites": [["Sc", "8f", 0.0407, 0.0821, 0.8795], ["V", "8f", 0.11, 0.4068, 0.0816], ["V", "8f", 0.2278, 0.4204, 0.4186], ["Fe", "4e", 0, 0.4213, 0.25], ["Fe", "8f", 0.2476, 0.1607, 0.2499], ["C", "4c", 0.25, 0.25, 0], ["C", "8f", 0.0863, 0.2592, 0.4999]], "relaxed_in": "r²SCAN", "starting_structure": "a calculated one from the Open Quantum Materials Database"}, "ground_state": {"method": "r²SCAN", "program": "our DFT code", "energy_above_hull_meV_per_atom": 16, "magnetic_order": "antiferromagnetic", "kind_of_order_is_decided_in_this_method": false}, "notes_on_the_results": {"notes": ["Within 1.5 eV of the Fermi level the density of states, per eV and atom and averaged over about 0.1 eV, is highest (1.52) at −1.10 eV. It stays above half of that from −1.43 to −0.83 eV. Within 1.5 eV of the Fermi level it is lowest (0.36) at −0.65 eV.", "The remaining notes are on the crystal's structure and ground state.", "The magnetic order is undecided, since the lowest states are too close to rank with confidence."]}, "run_times": {"this_property": ["Our DFT code, r²SCAN single point with density of states (24 atoms, 8×8×8 k-mesh, 15×15×15 k-mesh for the density of states, spin-polarised): 27 min on 16 vCPUs (Intel Xeon)."]}}